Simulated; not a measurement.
{"formula": "Hf3Nb3Ru10B4", "space_group": "Amm2", "property": "electric field gradients and quadrupole couplings", "method": {"name": "r²SCAN", "program": "dft", "known_error": "In our tests on 74 crystals, 83 quadrupole couplings of various elements lay typically 10% from the measured ones, and within 25% four times in five, though small ones can be far off."}, "notes": ["The gradients are for atoms at rest. Vzz is the tensor's principal value of largest size. A coupling is the size of eQVzz/h, for the isotope's tabulated quadrupole moment Q (Stone, IAEA, INDC(NDS)-0833, 2021). A site's number counts its element's sites in the structure's order.", "Spin–orbit coupling is left out, which can move the gradients at and beside Hf. In our tests it moved some heavy elements' by next to nothing, and Bi's in Bi₂Se₃ by over half."], "caution": "Some of these results are doubtful; see the notes after them.", "values": {"sites": {"Hf1": {"Vzz_1e21_V_per_m2": 4.39, "asymmetry": 0.63, "isotope": "177Hf", "quadrupole_coupling_size_MHz": 358, "highest_NQR_line_MHz": 73.4}, "Hf2": {"Vzz_1e21_V_per_m2": -5.36, "asymmetry": 0.52, "isotope": "177Hf", "quadrupole_coupling_size_MHz": 437, "highest_NQR_line_MHz": 91.0}, "Nb1": {"Vzz_1e21_V_per_m2": 1.31, "asymmetry": 0.2, "isotope": "93Nb", "quadrupole_coupling_size_MHz": 10.1, "highest_NQR_line_MHz": 1.68}, "Nb2": {"Vzz_1e21_V_per_m2": -1.01, "asymmetry": 0.06, "isotope": "93Nb", "quadrupole_coupling_size_MHz": 7.85, "highest_NQR_line_MHz": 1.31}, "Ru1": {"Vzz_1e21_V_per_m2": 7.76, "asymmetry": 0.69, "isotope": "101Ru", "quadrupole_coupling_size_MHz": 86.3, "highest_NQR_line_MHz": 24.0}, "Ru2": {"Vzz_1e21_V_per_m2": 8.87, "asymmetry": 0.66, "isotope": "101Ru", "quadrupole_coupling_size_MHz": 98.6, "highest_NQR_line_MHz": 27.6}, "Ru3": {"Vzz_1e21_V_per_m2": -4.64, "asymmetry": 0.82, "isotope": "101Ru", "quadrupole_coupling_size_MHz": 51.6, "highest_NQR_line_MHz": 14.1}, "Ru4": {"Vzz_1e21_V_per_m2": -3.19, "asymmetry": 0.78, "isotope": "101Ru", "quadrupole_coupling_size_MHz": 35.5, "highest_NQR_line_MHz": 9.75}, "Ru5": {"Vzz_1e21_V_per_m2": 3.79, "asymmetry": 0.73, "isotope": "101Ru", "quadrupole_coupling_size_MHz": 42.2, "highest_NQR_line_MHz": 11.7}, "Ru6": {"Vzz_1e21_V_per_m2": 2.25, "asymmetry": 0.93, "isotope": "101Ru", "quadrupole_coupling_size_MHz": 25.0, "highest_NQR_line_MHz": 6.7}, "B1": {"Vzz_1e21_V_per_m2": 0.05, "asymmetry": 0.32, "Vzz_axis": "along c", "isotope": "11B", "quadrupole_coupling_size_MHz": 0.049, "highest_NQR_line_MHz": 0.025}, "B2": {"Vzz_1e21_V_per_m2": -0.07, "asymmetry": 0.03, "Vzz_axis": "along a", "isotope": "11B", "quadrupole_coupling_size_MHz": 0.066, "highest_NQR_line_MHz": 0.033}, "B3": {"Vzz_1e21_V_per_m2": 0.07, "asymmetry": 0.67, "Vzz_axis": "at 67° to its shortest bond (to Ru)", "isotope": "11B", "quadrupole_coupling_size_MHz": 0.073, "highest_NQR_line_MHz": 0.039}}}, "structure": {"cell": {"a": 3.071, "b": 13.295, "c": 13.295}, "sites": [["Hf", "2a", 0, 0, 0], ["Hf", "4d", 0, 0.1758, 0.3238], ["Nb", "2a", 0, 0, 0.6479], ["Nb", "4d", 0, 0.2494, 0.0739], ["Ru", "2b", 0.5, 0, 0.3254], ["Ru", "2b", 0.5, 0, 0.8208], ["Ru", "4e", 0.5, 0.1045, 0.5033], ["Ru", "4e", 0.5, 0.1059, 0.1485], ["Ru", "4e", 0.5, 0.1744, 0.7172], ["Ru", "4e", 0.5, 0.176, 0.9294], ["B", "2a", 0, 0, 0.2035], ["B", "2a", 0, 0, 0.4463], ["B", "4d", 0, 0.1215, 0.8238]], "relaxed_in": "r²SCAN", "starting_structure": "a guess, made by putting other elements into another crystal's structure, and relaxing or resizing it with learned potentials"}, "ground_state": {"method": "r²SCAN", "program": "dft", "energy_above_hull_meV_per_atom": 0, "magnetic_order": "none"}, "notes_on_the_results": {"notes": ["By Löwdin's projections, B1's p orbital along the axis of Vzz holds 0.88 electrons, and the two across it 0.86 each on average; B2's p orbital along the axis of Vzz holds 0.83 electrons, and the two across it 0.89 each on average; B3's p orbital along the axis of Vzz holds 0.88 electrons, and the two across it 0.86 each on average. These counts move charge from anions to cations, so they compare only between sites with like neighbours, and to about 0.03 electron. In our tests an imbalance of under 0.2 electron followed the gradient poorly.", "At Hf1, Hf2, Nb1, Nb2, Ru1, Ru2, Ru3, Ru4, Ru5 and Ru6, a coarser mesh of k-points may change the gradient by up to a quarter, or by 0.04 × 10²¹ V/m² where it is small.", "Where the asymmetry is near 1, Vzz's sign and axis say little."]}, "run_times": {"this_property": ["r²SCAN single point with electric field gradients, 2 runs (20 atoms): 26 s (324 k-points) and 48 s (704 k-points) on 16 vCPUs (AMD EPYC).", "r²SCAN single point (20 atoms, 324 k-points): 79 s on 16 vCPUs (Intel Xeon).", "Together these used 41 vCPU-minutes."]}}